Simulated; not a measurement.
{"formula": "YMg7Zn5", "space_group": "Imm2", "property": "Bader charges", "method": {"name": "r²SCAN, with Bader's analysis of the density", "program": "our DFT code", "known_error": "In our tests on over 100 crystals, our DFT code's and VASP's mean charges of an element differed by 0.01 e in the median, and by about 0.3 e at most, in perchlorates, where our DFT code's match a calculation with all the electrons."}, "notes": ["Sites are numbered by element in the order of the structure's list, and are given only where an element's atoms differ by 0.05 e or more.", "A Bader charge is not an oxidation state: in a salt it's usually smaller, and in an alloy it also counts how the atoms share the space.", "Our own script averages the atoms' charges, and gives any maximum of the density on a bond between two like atoms of a non-metal or metalloid to those atoms.", "Electrons between the atoms, as in an electride, count as an atom's unless the density has a maximum there."], "caution": "Some of these results are doubtful; see the notes after them.", "structure": {"cell": {"a": 5.395, "b": 9.5, "c": 9.617}, "sites": [["Y", "2a", 0, 0, 0], ["Mg", "2a", 0, 0, 0.3405], ["Mg", "2a", 0, 0, 0.647], ["Mg", "2b", 0, 0.5, 0.2733], ["Mg", "4d", 0, 0.2949, 0.4966], ["Mg", "4d", 0, 0.3472, 0.9903], ["Zn", "2b", 0, 0.5, 0.709], ["Zn", "8e", 0.2502, 0.2439, 0.2439]], "relaxed_in": "r²SCAN", "starting_structure": "a calculated one from the Alexandria database"}, "values": {"mean_charges_e": {"Y": 1.34, "Mg": null, "Zn": -1.88}, "charges_of_unlike_sites_e": {"Zn1": -1.21, "Zn2": -2.05}, "mean_basin_volumes_Å3": {"Y": 20.2, "Mg": 8.7, "Zn": 31.2}, "electrons_outside_the_atoms_per_formula_unit": null}, "ground_state": {"method": "r²SCAN", "program": "our DFT code", "energy_above_hull_meV_per_atom": 11, "magnetic_order": "none"}, "notes_on_the_results": {"notes": ["The density has maxima away from the nuclei, whose 0.93 electrons per formula unit belong to no atom.", "Some are so faint that a small change of the density could remove them. Mg has +1.28 e with them and about +1.15 without, so its charge is not settled.", "The basins leave out 4% of the cell, where the density is under 0.001 electrons per bohr³ or belongs to no atom."]}, "run_times": {"this_property": ["Our DFT code, r²SCAN single point with Bader charges (13 atoms, 360 k-points): 20 s on 16 vCPUs (AMD EPYC)."]}}